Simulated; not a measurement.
{"material": "amorphous Hf₄₅Al₂₆Zr₂₂Ti₇ oxide", "nominal_atomic_percent": {"Al": 9.06, "Hf": 15.68, "O": 65.16, "Ti": 2.44, "Zr": 7.67}, "how_its_cells_were_made": "The learned potential PET-MAD-S 1.6 cooled 6 melts of about 101 atoms (starting temperature 4000 to 4400 K) at 87 to 96 K/ps, with its pressure corrected to DFT's, to 45% of their starting temperature, and then to 300 K in a few ps. VASP, in r²SCAN+rVV10 without spin, then relaxed each glass's atoms and volume at 0 K. Springs kept the hot anions from pairing. So fast a quench leaves more disorder than a real glass has, and the composition may really crystallise or unmix.", "cells": 6, "density": {"method": "The volume that VASP's r²SCAN+rVV10 gave after the learned potential's quench.", "known_error": "It was 4% from the measured density (root mean square) in 45 oxide glasses and dense films.", "g_per_cm3": 6.94}, "thermal_conductivity": {"method": "Calculated by the harmonic theory of Allen and Feldman, in r²SCAN+rVV10 without spin, by our plane-wave PAW DFT code. That relaxed each cell's atoms again at its volume, to 0.003 eV/Å, and found its force constants by perturbation theory, at 500 eV and Γ. They were interpolated to 4×4×4 wavevectors, with the long-ranged forces of the Born charges. A mode's diffusivity sums its couplings to the others by the heat flux, and we gave that sum's delta function a Gaussian's standard deviation of 1.2 to 1.3 meV, which is four spacings of the lower half of the modes. The modes have Bose–Einstein statistics, and the structure is frozen at every temperature. Anharmonicity, the long free paths of sound waves, any electrons' heat and a film's interfaces are left out.", "known_error": "It usually reads low, and it failed its check on films. For about 55 bulk oxide glasses at room temperature, it gave a median 0.8 of the measured value, and 0.65 to 1.1 for eight in ten. About a quarter of those were measured as diffusivities, which we multiplied by our own heat capacities. For 19 oxide and nitride films the median was 0.8 too, but that range was 0.5 to 1.6, and it predicted the changes between one laboratory's films no better than assuming none. In–Zn and In–Ga–Zn oxides read 0.45 to 0.75, and no oxide of Hf or Zr could be checked. Other temperatures are nearly unchecked, and the cold values can be much lower still, as Si₃N₄'s was at 100 K.", "numerical_tests": "In tests on three to fourteen oxide cells each, other k-points, a higher cutoff or HSE06 moved the value at 300 K by under 2%. Twice the atoms moved Al₂O₃'s by 2%, and SiO₂'s by −1 ± 8%. VASP's force constants, with our own sum, agreed within 3% in two cells.", "cautions": ["Some of these results are doubtful; see the notes after them."], "at_300_k_w_per_m_k": 0.92, "its_standard_error_over_the_cells": 0.02, "by_cell_at_300_k_w_per_m_k": {"1": 0.898, "2": 0.993, "3": 0.917, "4": 0.924, "5": 0.939, "6": 0.853}, "thermal_diffusivity_at_300_k_mm2_per_s": 0.359, "by_temperature_w_per_m_k": {"100 K": 0.411, "150 K": 0.594, "200 K": 0.737, "250 K": 0.843, "300 K": 0.92, "400 K": 1.02, "500 K": 1.07, "600 K": 1.11}, "notes_on_the_results": {"cautions": ["In cells 2 and 3, some interpolated modes away from Γ are imaginary, and are left out."]}}, "minimum_thermal_conductivity": {"method": "Cahill and Pohl's formula, for comparison, with the speeds of sound from Voigt's averages of VASP's r²SCAN+rVV10 elastic constants. For those a learned potential proposed how the ions follow a strain.", "known_error": "For about 75 oxides and nitrides, the value at 300 K was a median 1.0 times the measured one, and 0.7 to 1.6 for eight in ten. Such cells' Young's moduli average about a fifth under the measured ones, so the speeds are probably a tenth low.", "longitudinal_and_transverse_speeds_km_per_s": [5.35, 2.78], "at_300_k_w_per_m_k": 1.0, "at_high_temperature_w_per_m_k": 1.2}, "thermodynamics": {"method": "Our harmonic sums over the same r²SCAN+rVV10 modes of our DFT code, at constant volume.", "known_error": "They weren't checked against measurements. They leave out anharmonicity, expansion, the glass transition and the configurational entropy.", "heat_capacity_j_per_g_k": {"100 K": 0.139, "150 K": 0.218, "200 K": 0.283, "250 K": 0.333, "300 K": 0.37, "400 K": 0.418, "500 K": 0.446, "600 K": 0.463}, "vibrational_entropy_at_300_k_j_per_k_and_mole_of_atoms": 18.0, "zero_point_energy_mev_per_atom": 73.7}, "vibrations": {"method": "Our sums over the same harmonic r²SCAN+rVV10 modes and Allen–Feldman diffusivities of our DFT code, with the cells pooled. A participation ratio is 1 where all atoms share a mode's energy equally.", "known_error": "They weren't checked against measurements. In four cells of various glasses, VASP's wavenumbers agreed within about 5 cm⁻¹ (root mean square). So small a cell describes the lowest band poorly, and overstates a localised mode's participation ratio.", "columns": ["per cent of the modes", "their mean diffusivity in mm²/s", "per cent of the conductivity at 300 K", "their mean participation ratio at Γ", "per cent of the infrared intensity at Γ, by the Born charges of every cell"], "by_wavenumber_per_cm": {"0 to 50": [1.3, 1.084, 5.5, 0.14, 0.1], "50 to 100": [5.9, 0.532, 12.0, 0.2, 0.8], "100 to 150": [8.1, 0.405, 12.2, 0.24, 1.4], "150 to 200": [7.7, 0.353, 9.9, 0.33, 2.7], "200 to 250": [7.8, 0.333, 9.1, 0.39, 5.7], "250 to 300": [7.5, 0.334, 8.3, 0.41, 8.0], "300 to 350": [7.5, 0.332, 7.8, 0.41, 11.2], "350 to 400": [7.1, 0.329, 6.9, 0.41, 11.3], "400 to 450": [7.1, 0.324, 6.3, 0.39, 11.2], "450 to 500": [7.0, 0.321, 5.7, 0.37, 11.1], "500 to 550": [6.9, 0.303, 4.8, 0.35, 11.2], "550 to 600": [6.0, 0.285, 3.6, 0.34, 7.0], "600 to 650": [4.5, 0.269, 2.3, 0.32, 5.2], "650 to 700": [3.9, 0.276, 1.8, 0.29, 3.2], "700 to 750": [4.1, 0.285, 1.8, 0.26, 3.8], "750 to 800": [3.4, 0.266, 1.2, 0.2, 2.5], "800 to 850": [2.3, 0.208, 0.6, 0.14, 2.0], "850 to 900": [0.9, 0.112, 0.1, 0.09, 0.6], "900 to 950": [0.6, 0.06, 0.0, 0.03, 0.9]}}, "dielectric_response": {"method": "Perturbation theory in r²SCAN+rVV10 by our DFT code, on a shifted 2×2×2 mesh, with the ions' part from the harmonic modes at Γ. One soft mode can dominate that part in a cell, so these are medians over every cell.", "known_error": "These weren't themselves checked against measurements. In 356 oxide cells both constants were a median 2% above those of a method in VASP, whose static constant erred by about 25% against measured oxides. That one was 1.6 to 1.8 times too high for five of nine films with much La or Zr, and only 0.4 to 0.6 of the four highest measured constants, those of Nb₂O₅, SrTa₂O₆, LaLuO₃ and a bismuth borate.", "electronic_dielectric_constant": 4.22, "static_dielectric_constant": 19.4, "mean_born_charges_e": {"Al": 3.07, "Hf": 4.98, "O": -2.38, "Ti": 4.62, "Zr": 4.98}}, "run_times": ["r²SCAN+rVV10 relaxation, perturbation theory with a field and Allen–Feldman sums in our DFT code, 6 runs (98 to 103 atoms): 479 to 709 s each on 16 vCPUs (AMD EPYC)."]}